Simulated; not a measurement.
{"material": "amorphous SiO₂/largely crystalline HfO₂ with an oxide layer of 50% Al and 50% B", "family": "dipole layers between amorphous silica and largely crystalline hafnia", "design": {"dopant": "Al", "codopant": "B", "share": 50}, "added_cations_1e14_per_cm2": {"Al": 3.63, "B": 3.63}, "method": "Learned potentials made this structure. NEP89 quenched the two films, and PET-MAD relaxed them, and then, with every mass set to 25 u, melted the middle of the stack at 5000 K, held it at 3200 K for 4.5 ps, cooled it to 1400 K in 9 ps and then to 100 K, and relaxed it. r²SCAN at 500 eV (PAW, Γ point, dipole correction) then relaxed it for up to 12 steps, towards 0.12 eV/Å. Atoms tagged 0 stayed where the potentials put them, and those tagged 2 moved as one body. The undoped stacks' and crystalline oxides' values were calculated beforehand in the DFT code, with the same PAW files. A threshold shift is the vacuum step of a blank, which is the same stack with a layer of HfO₂, less this stack's.", "check_against_measurements": "This method missed its check: for six elements, differences between mean shifts were 0.32 V off, where 0.25 was allowed and predicting no change gives 0.44. That supports a large change's direction, and not its size. The other quantities are unchecked. Measured with Al alone, in other stacks: +40 mV for each 10¹⁴/cm² (Suarez-Segovia et al., IEEE Electron Device Letters), and +0.12 V for 0.56 nm of its oxide (Zheng et al., IEEE Transactions on Electron Devices, 2022). No measured shift was compared for B.", "limits": "There is no silicon channel, gate metal or fixed charge, and the layer was put at the interface by hand. The potentials have no explicit long-range electrostatics. PET-MAD's energies favour large dipoles more than r²SCAN's do, so it probably exaggerates differences between layers. The slab's free faces can set its gap. The melt's height is fixed by an assumed volume for each oxide, which the added thickness mostly repeats.", "note": "This is one small glass. Its step scatters from glass to glass by 0.6 to 1.2 V, depending on the layer, so only the mean of many is a prediction. A state's shares are as the DFT code divides it among the atoms, and another division would give other shares.", "zero_of_the_shifts": "The blank only adds HfO₂ to HfO₂, which should shift nothing, yet its vacuum step lies 0.26 ± 0.05 V from that of the stack with no layer, for an unknown cause. So the zero of these shifts is unsure by about that much, and those from the blank were mostly more negative than the measured ones.", "threshold_shift_of_all_cells_V": {"mean": 0.003, "standard_error": 0.094, "cells": 128, "mean_from_the_stack_with_no_layer": 0.268}, "r2SCAN": {"vacuum_step_hafnia_less_silica_eV": -2.67, "slab_gap_eV": 3.989, "highest_filled_state_shares": {"O": 0.96, "Si": 0.02, "Hf": 0.0, "B": 0.0, "Al": 0.01}, "lowest_empty_state_shares": {"O": 0.39, "Si": 0.0, "Hf": 0.61, "B": 0.0, "Al": 0.0}, "threshold_shift_V": 0.726, "largest_force_left_eV_per_angstrom": 0.12, "dopants": {"Al": {"effective_coordination_number": 4.07, "oxygen_bond_angstrom": 1.792, "share_of_its_oxygens_on_Si": 0.53, "share_of_its_oxygens_on_Hf": 0.47}, "B": {"effective_coordination_number": 3.16, "oxygen_bond_angstrom": 1.403, "share_of_its_oxygens_on_Si": 0.08, "share_of_its_oxygens_on_Hf": 0.83}}, "Si_O_Si_bridges": 43, "oxygens_on_one_Si": 11, "O_O_bonds": 0}, "structure_from_the_learned_potentials": {"cell_angstrom": [10.5, 10.5, 29.0], "elements": "O O O O O Si Si O Si Si Si Si O O O O O O Si O O O Si O Si Si O Si Si O O O O O O Si O O O O Si O O O O Si Si Si O O O Si Si Si O O O O O O O Si O O O Si O O Si Si O O Hf Hf O Hf Hf O Hf O O O O O Hf O O O O Hf O O Hf Hf Hf Hf Hf O Hf O O Hf Hf O O O O O O O O Hf O O Hf O Hf O O O O O Hf O O Hf O O O O O Hf O O O O Hf O Hf O O O Hf O O O O B O O B O B Al O Al Al Al O O O O B O", "tags": "11100010101011010011110001001100010111001110101101010011110111000111000021212112221112111112212111112221211122222222222121111112212221112112122211111111111111111111", "positions_angstrom": [[7.517, 0.322, 10.345], [1.129, 8.007, 9.646], [1.106, 9.751, 12.666], [3.056, 2.138, 5.5], [9.836, 2.84, 7.792], [6.588, 8.017, 8.749], [9.216, 6.861, 12.258], [6.633, 6.939, 7.545], [2.721, 8.242, 9.512], [5.746, 5.693, 7.057], [6.002, 3.334, 11.512], [9.728, 3.36, 6.238], [9.758, 9.664, 10.581], [0.126, 3.656, 11.652], [7.892, 8.933, 8.594], [1.432, 5.888, 11.113], [4.562, 0.267, 6.667], [6.863, 2.815, 7.732], [6.381, 6.4, 11.536], [5.614, 10.382, 15.081], [4.166, 8.974, 13.412], [6.44, 7.302, 10.188], [1.737, 2.535, 6.333], [1.404, 1.349, 7.409], [3.181, 6.99, 6.912], [0.487, 6.577, 10.002], [0.522, 5.616, 8.741], [4.098, 9.515, 7.533], [10.058, 9.997, 12.15], [0.974, 8.314, 15.26], [2.936, 9.624, 8.685], [5.341, 8.984, 8.423], [10.031, 4.957, 6.363], [10.27, 1.244, 12.356], [1.696, 6.51, 6.511], [0.771, 2.176, 11.433], [3.413, 8.242, 10.96], [9.758, 10.306, 15.648], [3.284, 7.019, 8.547], [5.412, 4.876, 8.418], [4.779, 10.433, 13.633], [0.551, 1.722, 9.892], [6.586, 4.831, 11.262], [1.871, 3.975, 7.102], [4.828, 3.379, 12.586], [6.883, 3.196, 6.138], [0.599, 9.545, 16.173], [0.856, 4.934, 12.291], [3.531, 8.483, 6.411], [2.099, 4.56, 13.23], [0.426, 2.668, 5.377], [3.773, 7.744, 12.458], [5.512, 3.273, 8.532], [0.095, 1.511, 8.365], [9.506, 6.72, 10.653], [7.634, 6.833, 12.494], [2.488, 7.133, 13.28], [9.87, 8.232, 12.843], [6.562, 4.777, 6.008], [5.812, 0.144, 12.385], [2.288, 2.202, 11.864], [8.658, 10.078, 9.452], [9.449, 0.382, 8.267], [4.343, 6.039, 6.332], [8.344, 2.953, 5.53], [7.263, 0.695, 11.923], [5.468, 2.816, 10.056], [4.98, 6.674, 12.307], [0.892, 5.282, 7.203], [4.426, 1.811, 6.29], [4.299, 2.592, 7.714], [5.72, 2.302, 5.442], [7.445, 1.796, 23.192], [0.486, 2.773, 19.515], [2.192, 0.653, 23.612], [0.454, 7.887, 19.486], [3.944, 1.803, 23.192], [2.202, 1.645, 19.877], [2.061, 2.282, 16.052], [2.189, 5.906, 23.62], [0.442, 3.056, 21.613], [9.192, 8.346, 23.561], [3.403, 1.691, 17.689], [9.225, 1.846, 20.096], [7.361, 2.626, 19.583], [5.697, 0.652, 23.615], [3.246, 3.424, 14.955], [1.207, 3.456, 17.559], [0.517, 2.316, 14.887], [9.31, 1.377, 14.557], [8.591, 2.494, 16.192], [0.44, 5.582, 21.805], [3.94, 7.056, 23.19], [3.87, 2.81, 19.424], [9.193, 9.714, 22.083], [2.197, 0.167, 18.392], [7.441, 7.907, 19.506], [2.064, 4.216, 19.931], [5.858, 5.318, 18.303], [5.803, 4.136, 19.954], [9.19, 5.904, 23.623], [0.441, 1.799, 23.193], [5.694, 9.717, 22.087], [3.966, 4.385, 18.139], [5.692, 5.908, 23.619], [2.151, 9.334, 19.964], [7.067, 8.91, 17.85], [2.583, 5.95, 16.245], [7.445, 0.331, 21.795], [5.692, 3.095, 23.567], [9.193, 3.091, 23.575], [2.191, 9.72, 22.083], [2.189, 8.347, 23.556], [0.441, 8.308, 21.603], [7.443, 7.053, 23.192], [0.441, 0.334, 21.797], [9.192, 4.463, 22.1], [7.452, 3.054, 21.614], [5.688, 8.349, 23.562], [0.281, 1.041, 18.342], [3.943, 8.308, 21.604], [6.349, 1.581, 16.5], [1.976, 5.267, 18.108], [9.224, 4.382, 19.746], [9.251, 9.393, 19.85], [5.88, 10.462, 18.111], [1.804, 0.184, 16.302], [7.447, 8.303, 21.605], [3.941, 5.581, 21.807], [5.661, 6.828, 19.67], [3.946, 0.334, 21.799], [5.692, 4.469, 22.097], [2.194, 3.094, 23.567], [7.259, 1.451, 14.33], [7.708, 0.896, 18.459], [0.61, 9.016, 17.766], [0.44, 7.055, 23.189], [2.322, 6.93, 19.264], [4.02, 8.084, 19.452], [9.191, 0.648, 23.613], [7.011, 3.51, 17.714], [7.444, 5.58, 21.806], [2.189, 4.467, 22.096], [3.944, 3.056, 21.61], [4.566, 6.004, 15.113], [3.976, 9.541, 18.072], [4.575, 6.798, 17.418], [6.423, 0.974, 15.234], [7.237, 2.332, 11.906], [5.539, 1.61, 19.448], [9.193, 5.724, 19.131], [7.852, 6.027, 18.448], [3.976, 6.346, 16.266], [1.113, 8.249, 13.55], [5.739, 9.408, 19.959], [9.285, 0.43, 19.004], [3.355, 2.666, 13.159], [3.066, 5.21, 14.535], [3.702, 1.083, 13.868], [9.219, 6.882, 20.055], [0.022, 6.016, 18.408], [8.482, 10.398, 12.792], [7.4, 2.544, 16.759], [10.151, 5.765, 13.049]]}, "structure_after_r2SCAN": {"cell_angstrom": [10.5, 10.5, 29.0], "elements": "O O O O O Si Si O Si Si Si Si O O O O O O Si O O O Si O Si Si O Si Si O O O O O O Si O O O O Si O O O O Si Si Si O O O Si Si Si O O O O O O O Si O O O Si O O Si Si O O Hf Hf O Hf Hf O Hf O O O O O Hf O O O O Hf O O Hf Hf Hf Hf Hf O Hf O O Hf Hf O O O O O O O O Hf O O Hf O Hf O O O O O Hf O O Hf O O O O O Hf O O O O Hf O Hf O O O Hf O O O O B O O B O B Al O Al Al Al O O O O B O", "tags": "11100010101011010011110001001100010111001110101101010011110111000111000021212112221112111112212111112221211122222222222121111112212221112112122211111111111111111111", "positions_angstrom": [[7.529, 0.316, 10.381], [1.102, 8.017, 9.619], [1.115, 9.735, 12.645], [3.056, 2.138, 5.5], [9.836, 2.84, 7.792], [6.588, 8.017, 8.749], [9.207, 6.821, 12.233], [6.633, 6.939, 7.545], [2.697, 8.243, 9.49], [5.746, 5.693, 7.057], [6.064, 3.351, 11.473], [9.728, 3.36, 6.238], [9.78, 9.647, 10.536], [0.173, 3.635, 11.587], [7.892, 8.933, 8.594], [1.389, 5.95, 11.126], [4.562, 0.267, 6.667], [6.863, 2.815, 7.732], [6.399, 6.427, 11.528], [5.666, 10.477, 15.038], [4.116, 9.098, 13.374], [6.454, 7.33, 10.196], [1.737, 2.535, 6.333], [1.404, 1.349, 7.409], [3.181, 6.99, 6.912], [0.451, 6.595, 9.976], [0.522, 5.616, 8.741], [4.098, 9.515, 7.533], [10.069, 9.96, 12.096], [0.993, 8.241, 15.172], [2.936, 9.624, 8.685], [5.341, 8.984, 8.423], [10.031, 4.957, 6.363], [10.308, 1.232, 12.324], [1.696, 6.51, 6.511], [0.824, 2.156, 11.397], [3.36, 8.267, 10.958], [9.933, 10.339, 15.608], [3.284, 7.019, 8.547], [5.412, 4.876, 8.418], [4.762, 10.542, 13.638], [0.599, 1.689, 9.878], [6.61, 4.866, 11.242], [1.871, 3.975, 7.102], [4.893, 3.397, 12.546], [6.883, 3.196, 6.138], [0.759, 9.515, 16.071], [0.842, 4.923, 12.249], [3.531, 8.483, 6.411], [2.117, 4.58, 13.162], [0.426, 2.668, 5.377], [3.807, 7.82, 12.434], [5.512, 3.273, 8.532], [0.095, 1.511, 8.365], [9.462, 6.692, 10.624], [7.635, 6.85, 12.508], [2.577, 7.12, 13.296], [9.914, 8.177, 12.776], [6.562, 4.777, 6.008], [5.792, 0.274, 12.399], [2.337, 2.186, 11.851], [8.648, 10.084, 9.445], [9.449, 0.382, 8.267], [4.343, 6.039, 6.332], [8.344, 2.953, 5.53], [7.305, 0.732, 11.964], [5.497, 2.807, 10.054], [5.007, 6.757, 12.289], [0.892, 5.282, 7.203], [4.426, 1.811, 6.29], [4.299, 2.592, 7.714], [5.72, 2.302, 5.442], [7.713, 1.752, 23.013], [0.766, 2.716, 19.335], [2.46, 0.609, 23.433], [0.727, 7.824, 19.329], [4.212, 1.759, 23.013], [2.483, 1.601, 19.695], [2.407, 2.185, 15.824], [2.457, 5.862, 23.441], [0.71, 3.012, 21.434], [9.46, 8.302, 23.382], [3.694, 1.629, 17.503], [9.487, 1.82, 19.92], [7.643, 2.625, 19.401], [5.965, 0.608, 23.436], [3.379, 3.599, 14.853], [1.517, 3.383, 17.405], [0.774, 2.242, 14.78], [9.527, 1.387, 14.467], [8.79, 2.585, 15.975], [0.708, 5.538, 21.626], [4.208, 7.012, 23.01], [4.138, 2.785, 19.231], [9.461, 9.67, 21.904], [2.461, 0.115, 18.225], [7.716, 7.903, 19.321], [2.337, 4.172, 19.767], [6.114, 5.322, 18.134], [6.068, 4.121, 19.781], [9.458, 5.86, 23.443], [0.709, 1.755, 23.014], [5.961, 9.673, 21.908], [4.233, 4.371, 17.967], [5.96, 5.864, 23.44], [2.418, 9.286, 19.793], [7.314, 8.916, 17.672], [2.77, 6.058, 16.139], [7.712, 0.287, 21.615], [5.959, 3.051, 23.388], [9.461, 3.047, 23.396], [2.459, 9.676, 21.904], [2.457, 8.304, 23.376], [0.709, 8.264, 21.423], [7.711, 7.009, 23.013], [0.709, 0.29, 21.618], [9.46, 4.419, 21.921], [7.719, 3.01, 21.434], [5.956, 8.305, 23.382], [0.544, 0.987, 18.199], [4.211, 8.264, 21.424], [6.571, 1.639, 16.361], [2.213, 5.212, 17.927], [9.449, 4.353, 19.578], [9.484, 9.374, 19.685], [6.117, 10.46, 17.94], [2.029, 0.076, 16.156], [7.715, 8.259, 21.426], [4.209, 5.537, 21.627], [5.934, 6.808, 19.513], [4.213, 0.29, 21.62], [5.96, 4.425, 21.918], [2.462, 3.05, 23.388], [7.422, 1.399, 14.186], [7.966, 0.9, 18.269], [0.825, 8.975, 17.65], [0.708, 7.011, 23.01], [2.588, 6.875, 19.111], [4.285, 8.033, 19.262], [9.459, 0.604, 23.434], [7.256, 3.548, 17.547], [7.712, 5.536, 21.626], [2.457, 4.423, 21.917], [4.212, 3.012, 21.431], [4.703, 6.096, 14.934], [4.236, 9.502, 17.907], [4.823, 6.802, 17.27], [6.575, 1.009, 15.114], [7.315, 2.374, 11.87], [5.808, 1.598, 19.284], [9.44, 5.7, 18.966], [8.113, 6.027, 18.28], [4.174, 6.403, 16.118], [1.126, 8.206, 13.471], [6.006, 9.386, 19.782], [9.526, 0.402, 18.83], [3.376, 2.806, 13.1], [3.125, 5.398, 14.372], [3.692, 1.223, 13.985], [9.484, 6.849, 19.904], [0.276, 5.957, 18.256], [8.526, 10.336, 12.745], [7.613, 2.608, 16.572], [10.107, 5.693, 13.018]]}, "run_times": ["melt and quench of 2 cells with the learned potential PET-MAD, 64 runs (164 atoms): 2,103 to 6,297 s each on 4 vCPUs (AMD EPYC, Intel Xeon).", "r²SCAN relaxation, 128 runs (164 atoms): 118 to 925 s each on 16 vCPUs (AMD EPYC, Intel Xeon).", "HSE06 single point, 4 runs (164 atoms): 369 to 558 s each on 16 vCPUs (AMD EPYC)."]}